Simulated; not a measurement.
{"material": "amorphous Al₀.₅Ga₀.₅O₀.₉₁N₀.₃₉ on monolayer WS₂", "family": "amorphous insulators on monolayer channels", "design": {"channel": "WS2", "host": "Al", "guest": "Ga", "share": 0.5, "nitrogen": 0.3}, "what": "one cell of amorphous Al₀.₅Ga₀.₅O₀.₉₁N₀.₃₉", "formula": "Al28Ga28N22O51", "method": "Quenched from the melt with the learned potential PET-MAD, which also gave the vibrations, and relaxed with its cell in r²SCAN (our DFT code). The gap with vibrations is from one snapshot, so its difference from the gap at rest is noisy. A gap is at Γ. It passes over one filled level for every 20 anions, and up to as many empty ones that are spread over fewer than ten atoms. The optical permittivity is from r²SCAN in VASP.", "check_against_measurements": {"summary": "This method failed its check, against 20 barriers for holes by photoemission on MoS₂ and WS₂ of one or more layers. A change of insulator was 1.31 eV off (root mean square), where 0.5 was allowed and predicting no change gives 1.28. The values were 1.0 eV off, and the worst, one each of TiO₂ and ZnO, 2.5 eV. Three changes of channel on silica were 0.95 eV off, against 0.57. Six conduction edges by internal photoemission were from 0.4 eV too low to 1.4 eV too high. These figures are from before hydrogen was tethered to the anions in the melt. The channel's gap, which the barrier for electrons subtracts, is unchecked, as are the density, the permittivity and the bonds.", "properties": {}}, "caveats": ["By our own rule, a cell is partly crystallised if its cations' strongest Bragg peak is over half a perfect crystal's. Glassy ones have 0.15 to 0.4 of it, and some lie between.", "The hybrid's gaps of these glasses can miss those of real films by about 2 eV either way. Silica's is 9.9 eV against a measured 8.9 (Afanas'ev and Stesmans, 2000)."], "quench_ps": 14.7, "partly_crystallised": false, "density_g_cm3": 3.904, "optical_permittivity_zz": 3.465, "gap_ev": {"r2scan": 2.189, "hse06": 3.123, "dielectric_dependent_pbe0": 4.186, "dielectric_dependent_pbe0_with_vibrations": 4.073}, "cations": {"Al": {"anions_around": 4.286, "median_bond_angstrom": 1.816}, "Ga": {"anions_around": 4.036, "median_bond_angstrom": 1.9}}, "largest_force_left_ev_angstrom": 0.016, "structure_from_learned_potential": {"lattice_angstrom": [[11.793, 0.0, 0.0], [0.0, 11.793, 0.0], [0.0, 0.0, 11.793]], "sites_fractional": [["O", 0.9137, 0.7149, 0.1357], ["Ga", 0.6227, 0.398, 0.5549], ["O", 0.5176, 0.6938, 0.2766], ["Al", 0.9435, 0.866, 0.1775], ["O", 0.9409, 0.0961, 0.9376], ["O", 0.0451, 0.8952, 0.0809], ["O", 0.7307, 0.4964, 0.4914], ["O", 0.3223, 0.099, 0.853], ["Al", 0.2529, 0.646, 0.3555], ["Al", 0.8231, 0.7628, 0.3716], ["O", 0.8389, 0.4782, 0.1036], ["O", 0.4732, 0.7367, 0.0742], ["N", 0.6869, 0.5011, 0.911], ["O", 0.3607, 0.6422, 0.8651], ["Ga", 0.7186, 0.9744, 0.2762], ["O", 0.4222, 0.897, 0.9102], ["Al", 0.3023, 0.2941, 0.2907], ["O", 0.9734, 0.1059, 0.3755], ["Al", 0.1231, 0.1305, 0.3655], ["Al", 0.3664, 0.3644, 0.6841], ["Al", 0.3595, 0.4751, 0.4896], ["Ga", 0.2199, 0.9037, 0.447], ["Ga", 0.816, 0.5239, 0.6402], ["Ga", 0.8957, 0.103, 0.0778], ["Al", 0.2735, 0.9079, 0.2317], ["Al", 0.9783, 0.672, 0.7791], ["N", 0.7488, 0.262, 0.3142], ["Al", 0.0745, 0.9253, 0.6859], ["Ga", 0.4405, 0.3434, 0.1148], ["Al", 0.2423, 0.3261, 0.9242], ["O", 0.7579, 0.914, 0.6991], ["N", 0.9567, 0.5114, 0.5674], ["O", 0.2693, 0.8705, 0.0814], ["O", 0.4751, 0.4324, 0.5829], ["Al", 0.9777, 0.2205, 0.867], ["O", 0.842, 0.9815, 0.1612], ["O", 0.4561, 0.4314, 0.8054], ["O", 0.676, 0.0066, 0.9017], ["N", 0.8222, 0.6546, 0.7321], ["Al", 0.4276, 0.8785, 0.0588], ["Ga", 0.0206, 0.6264, 0.0595], ["N", 0.6026, 0.7679, 0.8161], ["N", 0.1584, 0.541, 0.4172], ["O", 0.1541, 0.2714, 0.3089], ["Al", 0.4723, 0.0864, 0.1859], ["Al", 0.6829, 0.2248, 0.1805], ["Ga", 0.2168, 0.7649, 0.6814], ["Ga", 0.2016, 0.6057, 0.8651], ["O", 0.9453, 0.2284, 0.1644], ["Ga", 0.6794, 0.9186, 0.5464], ["O", 0.2643, 0.3027, 0.778], ["O", 0.1993, 0.0539, 0.6915], ["O", 0.4099, 0.2134, 0.222], ["O", 0.9341, 0.863, 0.3302], ["Ga", 0.5412, 0.1531, 0.6595], ["N", 0.2983, 0.7965, 0.3476], ["Ga", 0.4254, 0.6234, 0.1635], ["O", 0.4145, 0.9536, 0.1984], ["O", 0.7387, 0.163, 0.0428], ["Ga", 0.7207, 0.1549, 0.8776], ["Ga", 0.902, 0.2376, 0.3255], ["O", 0.6043, 0.3407, 0.1234], ["Ga", 0.8782, 0.4944, 0.43], ["Al", 0.8408, 0.7989, 0.6603], ["Ga", 0.7034, 0.1694, 0.4309], ["O", 0.8986, 0.2377, 0.5463], ["N", 0.2435, 0.4773, 0.9515], ["O", 0.0487, 0.2009, 0.7334], ["N", 0.8129, 0.8181, 0.5115], ["Al", 0.3987, 0.5088, 0.9218], ["O", 0.832, 0.2159, 0.7915], ["O", 0.6817, 0.6295, 0.1327], ["O", 0.3648, 0.3666, 0.3952], ["O", 0.7159, 0.8131, 0.272], ["N", 0.0658, 0.4899, 0.1508], ["N", 0.6453, 0.2327, 0.5623], ["O", 0.265, 0.4538, 0.6075], ["O", 0.8452, 0.6179, 0.3294], ["Ga", 0.45, 0.1673, 0.9082], ["O", 0.9349, 0.3501, 0.9472], ["N", 0.3646, 0.8293, 0.6991], ["N", 0.579, 0.2203, 0.8193], ["Al", 0.9062, 0.9657, 0.4541], ["Al", 0.6396, 0.0254, 0.0513], ["O", 0.5247, 0.8328, 0.4894], ["O", 0.3916, 0.2121, 0.6275], ["Al", 0.1902, 0.1681, 0.7942], ["O", 0.3777, 0.2858, 0.9816], ["O", 0.1526, 0.1677, 0.5123], ["N", 0.5583, 0.9924, 0.6603], ["N", 0.1924, 0.0046, 0.321], ["Ga", 0.2191, 0.4979, 0.108], ["Al", 0.8191, 0.6067, 0.1832], ["Al", 0.4451, 0.7461, 0.3963], ["O", 0.2772, 0.6084, 0.207], ["Ga", 0.9665, 0.371, 0.1054], ["O", 0.3807, 0.6148, 0.4409], ["Al", 0.4429, 0.9107, 0.5909], ["Al", 0.1497, 0.8506, 0.9881], ["Al", 0.6382, 0.9184, 0.7849], ["N", 0.749, 0.0175, 0.4316], ["N", 0.1414, 0.8432, 0.5679], ["N", 0.7169, 0.4081, 0.6939], ["Ga", 0.6943, 0.6487, 0.8273], ["Al", 0.0179, 0.1585, 0.5921], ["O", 0.9497, 0.3893, 0.3362], ["N", 0.1601, 0.8795, 0.8316], ["Al", 0.2807, 0.1167, 0.5789], ["N", 0.4665, 0.502, 0.0644], ["N", 0.1264, 0.6285, 0.726], ["Ga", 0.1169, 0.5285, 0.5789], ["Ga", 0.3028, 0.9471, 0.8112], ["O", 0.9786, 0.0107, 0.5877], ["Al", 0.6066, 0.7612, 0.1675], ["Ga", 0.8442, 0.4768, 0.9365], ["O", 0.1298, 0.2291, 0.9269], ["O", 0.499, 0.0887, 0.0337], ["Ga", 0.6266, 0.4946, 0.0639], ["Ga", 0.0992, 0.4344, 0.3195], ["O", 0.9701, 0.8159, 0.7321], ["O", 0.2925, 0.3782, 0.1692], ["Ga", 0.7887, 0.2673, 0.6495], ["Ga", 0.6099, 0.3854, 0.8109], ["Ga", 0.4477, 0.7643, 0.822], ["O", 0.3473, 0.9999, 0.5165], ["N", 0.6234, 0.0818, 0.2104], ["O", 0.6044, 0.8872, 0.0866], ["O", 0.9509, 0.5941, 0.9155], ["O", 0.1395, 0.6945, 0.9871]]}, "structure_after_r2scan": {"lattice_angstrom": [[11.874, -0.096, -0.17], [-0.096, 11.717, -0.048], [-0.17, -0.048, 11.719]], "sites_fractional": [["O", 0.9158, 0.7126, 0.1354], ["Ga", 0.6223, 0.3955, 0.5521], ["O", 0.5203, 0.6928, 0.2818], ["Al", 0.9449, 0.8655, 0.1777], ["O", 0.9408, 0.0931, 0.9386], ["O", 0.0459, 0.8919, 0.0818], ["O", 0.7295, 0.494, 0.4893], ["O", 0.3225, 0.0989, 0.8508], ["Al", 0.2527, 0.6485, 0.3581], ["Al", 0.8245, 0.7605, 0.3713], ["O", 0.8396, 0.4767, 0.1019], ["O", 0.4693, 0.7357, 0.0798], ["N", 0.6858, 0.5021, 0.9106], ["O", 0.361, 0.6416, 0.8667], ["Ga", 0.7214, 0.9736, 0.274], ["O", 0.4244, 0.8963, 0.9144], ["Al", 0.3014, 0.2955, 0.285], ["O", 0.9737, 0.1066, 0.3764], ["Al", 0.1222, 0.1321, 0.3649], ["Al", 0.3638, 0.3636, 0.685], ["Al", 0.3639, 0.4789, 0.492], ["Ga", 0.2194, 0.9036, 0.4468], ["Ga", 0.8156, 0.523, 0.639], ["Ga", 0.8945, 0.1019, 0.0776], ["Al", 0.2754, 0.9129, 0.2329], ["Al", 0.9791, 0.6704, 0.7768], ["N", 0.752, 0.2679, 0.3164], ["Al", 0.076, 0.9251, 0.6825], ["Ga", 0.4416, 0.342, 0.1152], ["Al", 0.2439, 0.3239, 0.9265], ["O", 0.7569, 0.9124, 0.6995], ["N", 0.9552, 0.5081, 0.5701], ["O", 0.2702, 0.8743, 0.0817], ["O", 0.4768, 0.4294, 0.5833], ["Al", 0.977, 0.2172, 0.867], ["O", 0.8432, 0.9791, 0.1603], ["O", 0.4557, 0.433, 0.8049], ["O", 0.6741, 0.0066, 0.903], ["N", 0.8207, 0.6554, 0.7316], ["Al", 0.4272, 0.8782, 0.0635], ["Ga", 0.022, 0.6257, 0.0599], ["N", 0.6024, 0.7664, 0.8152], ["N", 0.1505, 0.5518, 0.4184], ["O", 0.1555, 0.2742, 0.3105], ["Al", 0.4772, 0.0899, 0.1872], ["Al", 0.6871, 0.2285, 0.1798], ["Ga", 0.2148, 0.7655, 0.6821], ["Ga", 0.2021, 0.6061, 0.8665], ["O", 0.9444, 0.2287, 0.1659], ["Ga", 0.679, 0.9182, 0.5439], ["O", 0.2608, 0.3024, 0.7773], ["O", 0.1929, 0.0529, 0.6904], ["O", 0.4147, 0.2163, 0.2258], ["O", 0.9348, 0.8621, 0.3311], ["Ga", 0.5405, 0.1544, 0.6582], ["N", 0.3006, 0.7994, 0.3467], ["Ga", 0.4258, 0.62, 0.1691], ["O", 0.4171, 0.9571, 0.2027], ["O", 0.7403, 0.164, 0.0426], ["Ga", 0.7183, 0.1562, 0.8772], ["Ga", 0.903, 0.2385, 0.3273], ["O", 0.6065, 0.3404, 0.1194], ["Ga", 0.8762, 0.4913, 0.4295], ["Al", 0.8401, 0.7997, 0.6603], ["Ga", 0.7069, 0.1705, 0.4295], ["O", 0.8937, 0.2354, 0.5456], ["N", 0.2436, 0.477, 0.9509], ["O", 0.045, 0.2002, 0.7334], ["N", 0.8123, 0.8185, 0.5104], ["Al", 0.398, 0.5074, 0.9229], ["O", 0.8303, 0.2093, 0.7899], ["O", 0.6817, 0.6296, 0.1321], ["O", 0.3636, 0.3868, 0.3793], ["O", 0.7173, 0.812, 0.2716], ["N", 0.0674, 0.4896, 0.1506], ["N", 0.6428, 0.2306, 0.5589], ["O", 0.2671, 0.454, 0.6043], ["O", 0.8451, 0.6156, 0.3288], ["Ga", 0.4522, 0.1682, 0.9055], ["O", 0.9341, 0.3485, 0.9451], ["N", 0.3646, 0.8291, 0.7006], ["N", 0.5786, 0.2214, 0.818], ["Al", 0.9043, 0.9635, 0.4549], ["Al", 0.6379, 0.0264, 0.0512], ["O", 0.5263, 0.8372, 0.4923], ["O", 0.3898, 0.2129, 0.6285], ["Al", 0.1868, 0.1667, 0.7942], ["O", 0.3834, 0.2884, 0.9757], ["O", 0.1503, 0.1698, 0.5139], ["N", 0.5597, 0.9944, 0.6622], ["N", 0.1934, 0.0074, 0.3212], ["Ga", 0.2184, 0.4938, 0.1076], ["Al", 0.8197, 0.6055, 0.1811], ["Al", 0.4463, 0.7486, 0.3972], ["O", 0.28, 0.6012, 0.2121], ["Ga", 0.9655, 0.3705, 0.1048], ["O", 0.3795, 0.6213, 0.4484], ["Al", 0.4426, 0.9117, 0.5941], ["Al", 0.1493, 0.8509, 0.9885], ["Al", 0.6396, 0.9174, 0.7838], ["N", 0.7503, 0.0179, 0.4313], ["N", 0.1396, 0.8408, 0.565], ["N", 0.7175, 0.4067, 0.6944], ["Ga", 0.6949, 0.6487, 0.8257], ["Al", 0.0151, 0.1588, 0.5895], ["O", 0.9529, 0.3903, 0.3375], ["N", 0.1624, 0.8773, 0.831], ["Al", 0.2767, 0.1159, 0.5818], ["N", 0.4665, 0.5007, 0.0682], ["N", 0.1256, 0.6274, 0.726], ["Ga", 0.115, 0.5316, 0.5788], ["Ga", 0.305, 0.9447, 0.8151], ["O", 0.9786, 0.0093, 0.5868], ["Al", 0.6059, 0.7595, 0.1692], ["Ga", 0.8425, 0.475, 0.934], ["O", 0.1312, 0.2256, 0.928], ["O", 0.4998, 0.0917, 0.034], ["Ga", 0.6251, 0.4941, 0.0619], ["Ga", 0.0995, 0.4387, 0.3193], ["O", 0.972, 0.8151, 0.7299], ["O", 0.286, 0.364, 0.1537], ["Ga", 0.7868, 0.2656, 0.6493], ["Ga", 0.6084, 0.3869, 0.8081], ["Ga", 0.4489, 0.7637, 0.8245], ["O", 0.3454, 0.0006, 0.5216], ["N", 0.6282, 0.0844, 0.2107], ["O", 0.6019, 0.8881, 0.0903], ["O", 0.9504, 0.5924, 0.9137], ["O", 0.1402, 0.6937, 0.9885]]}, "run_times": ["r²SCAN and HSE06 on the channel in our DFT code, 2 runs (3 to 12 atoms): 22 to 28 s each on 16 vCPUs (AMD EPYC, Intel Xeon).", "melt, quench and vibrations of the glass with PET-MAD, 6 runs (129 atoms): 1,003 to 2,839 s each on 4 vCPUs (AMD EPYC, Intel Xeon).", "r²SCAN relaxation of the glass in our DFT code, 6 runs (129 atoms): 113 to 293 s each on 16 vCPUs (AMD EPYC, Intel Xeon).", "levels of the glass in our DFT code, once with HSE06 and twice with dielectric-dependent PBE0, 6 runs (129 atoms): 234 to 451 s each on 16 vCPUs (AMD EPYC).", "melt and quench of the film with PET-MAD, 16 runs (154 atoms): 1,710 to 3,673 s each on 4 vCPUs (AMD EPYC, Intel Xeon).", "relaxation of the sheet on the film with PET-MAD and D3, 16 runs (190 atoms): 431 to 1,202 s each on 4 vCPUs (AMD EPYC, Intel Xeon).", "r²SCAN+rVV10 relaxation of the stack in our DFT code, 16 runs (190 atoms): 59 to 179 s each on 16 vCPUs (AMD EPYC, Intel Xeon)."]}